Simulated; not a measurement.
{"formula": "SiC", "space_group": "P6_3mc", "property": "electric field gradients and quadrupole couplings", "method": {"name": "r²SCAN", "program": "dft", "known_error": "In our tests on 74 crystals, 83 quadrupole couplings of various elements lay typically 10% from the measured ones, and within 25% four times in five, though small ones can be far off."}, "notes": ["The gradients are for atoms at rest. Vzz is the tensor's principal value of largest size. A site's number counts its element's sites in the structure's order.", "The remaining notes are on the crystal's structure and ground state.", "The gap in r²SCAN is typically 20 to 30% too narrow, by our tests."], "caution": "The crystal's structure or ground state is in some doubt; see the notes after the results.", "structure": {"cell": {"a": 3.078, "c": 40.289}, "sites": [["Si", "2a", 0, 0, 0], ["Si", "2a", 0, 0, 0.125], ["Si", "2a", 0, 0, 0.2501], ["Si", "2b", "1/3", "2/3", 0.0625], ["Si", "2b", "1/3", "2/3", 0.3125], ["Si", "2b", "1/3", "2/3", 0.4376], ["Si", "2b", "1/3", "2/3", 0.6876], ["Si", "2b", "1/3", "2/3", 0.8751], ["C", "2a", 0, 0, 0.0469], ["C", "2a", 0, 0, 0.1719], ["C", "2a", 0, 0, 0.297], ["C", "2b", "1/3", "2/3", 0.1095], ["C", "2b", "1/3", "2/3", 0.3594], ["C", "2b", "1/3", "2/3", 0.4844], ["C", "2b", "1/3", "2/3", 0.7346], ["C", "2b", "1/3", "2/3", 0.9221]], "relaxed_in": "r²SCAN", "starting_structure": "a calculated one from the Materials Project"}, "values": {"sites": {"Si1": {"Vzz_1e21_V_per_m2": 0.21, "asymmetry": 0.0}, "Si2": {"Vzz_1e21_V_per_m2": 0.32, "asymmetry": 0.0}, "Si3": {"Vzz_1e21_V_per_m2": 0.28, "asymmetry": 0.0}, "Si4": {"Vzz_1e21_V_per_m2": -0.04, "asymmetry": 0.0}, "Si5": {"Vzz_1e21_V_per_m2": 0.21, "asymmetry": 0.0}, "Si6": {"Vzz_1e21_V_per_m2": 0.29, "asymmetry": 0.0}, "Si7": {"Vzz_1e21_V_per_m2": -0.05, "asymmetry": 0.0}, "Si8": {"Vzz_1e21_V_per_m2": -0.044, "asymmetry": 0.0}, "C1": {"Vzz_1e21_V_per_m2": 0.041, "asymmetry": 0.0, "Vzz_axis": "along c (towards a neighbouring Si)"}, "C2": {"Vzz_1e21_V_per_m2": 0.048, "asymmetry": 0.0, "Vzz_axis": "along c (towards a neighbouring Si)"}, "C3": {"Vzz_1e21_V_per_m2": 0.012, "asymmetry": 0.0, "Vzz_axis": "along c (towards a neighbouring Si)"}, "C4": {"Vzz_1e21_V_per_m2": 0.2, "asymmetry": 0.0, "Vzz_axis": "along c (towards a neighbouring Si)"}, "C5": {"Vzz_1e21_V_per_m2": 0.043, "asymmetry": 0.0, "Vzz_axis": "along c (towards a neighbouring Si)"}, "C6": {"Vzz_1e21_V_per_m2": 0.014, "asymmetry": 0.0, "Vzz_axis": "along c (towards a neighbouring Si)"}, "C7": {"Vzz_1e21_V_per_m2": 0.2, "asymmetry": 0.0, "Vzz_axis": "along c (towards a neighbouring Si)"}, "C8": {"Vzz_1e21_V_per_m2": 0.2, "asymmetry": 0.0, "Vzz_axis": "along c (towards a neighbouring Si)"}}}, "ground_state": {"method": "r²SCAN", "program": "dft", "energy_above_hull_meV_per_atom": 0, "magnetic_order": "none"}, "notes_on_the_results": {"notes": ["By Löwdin's projections, C4's p orbital along the axis of Vzz holds 1.27 electrons, and the two across it 1.29 each on average; C7's p orbital along the axis of Vzz holds 1.27 electrons, and the two across it 1.29 each on average; C8's p orbital along the axis of Vzz holds 1.27 electrons, and the two across it 1.29 each on average. These counts move charge from anions to cations, so they compare only between sites with like neighbours, and to about 0.03 electron. In our tests an imbalance of under 0.2 electron followed the gradient poorly.", "The remaining notes are on the crystal's structure and ground state.", "One structure of this formula that might lie lower, SiC (a second form in space group R3m, with 98 atoms in its primitive cell), went uncalculated, so the energy above the hull may be too low."]}, "run_times": {"this_property": ["r²SCAN single point with electric field gradients (32 atoms, 144 k-points): 17 s on 4 vCPUs (AMD EPYC).", "r²SCAN single point (32 atoms, 144 k-points): 21 s on 4 vCPUs (AMD EPYC).", "Together these used 2.5 vCPU-minutes."]}}